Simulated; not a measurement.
{"formula": "FeSb2O6", "space_group": "P4_2/mnm", "property": "Mössbauer parameters", "of": {"nucleus": "121Sb"}, "method": {"name": "r²SCAN", "program": "dft", "known_error": "In our tests its isomer shifts missed 16 measured ones by 0.5 mm/s on average, and its quadrupole couplings missed 83 measured ones of various elements, three of them Sb's, by 10% in the median."}, "notes": ["The parameters are for atoms at rest. Velocities are for the γ ray of 37.13 keV. They are calculated without the U, on the structure and in the magnetic order that r²SCAN+U gave. The coupling is eQVzz, for the ground level's tabulated quadrupole moment Q of −543 mb (Stone, IAEA, INDC(NDS)-0833, 2021).", "The hyperfine field rests on the calculated magnetic order, leaves out its orbital and dipolar parts, and isn't given as a value. At Sb in Pd₂MnSb it was 15% too large (Phys. Rev. C 13, OSTI 7362589).", "The isomer shift is against InSb, from the density at the nucleus by a straight line that is fitted to the measured shifts of 16 sites. In our tests that line put InSb itself at +0.47 mm/s, and not at zero. How well it ranks similar crystals hasn't been tested.", "Spin–orbit coupling is left out, which can move the gradients at and beside Sb. In our tests it moved some heavy elements' by next to nothing, and Bi's in Bi₂Se₃ by over half.", "The gradients are those of the magnetic state, whose order, uneven filling of the orbitals or slight distortion can give a site a gradient or an asymmetry that the structure's symmetry forbids.", "Where the asymmetry is near 1, the signs and Vzz's axis say little.", "The remaining notes are on the crystal's structure and ground state.", "r²SCAN+U can choose the wrong magnetic order, or give one to a crystal that really has none."], "caution": "The crystal's structure or ground state is in some doubt; see the notes after the results.", "structure": {"cell": {"a": 4.688, "c": 9.388}, "sites": [["Fe", "2a", 0, 0, 0], ["Sb", "4e", 0, 0, 0.3322], ["O", "4f", 0.312, 0.312, 0], ["O", "8j", 0.2999, 0.2999, 0.3254]], "relaxed_in": "r²SCAN+U (U = 2.5 eV on Fe)", "starting_structure": "a calculated one from the Materials Project"}, "values": {"sites": {"Sb": {"isomer_shift_mm_per_s": 7.19, "quadrupole_coupling_mm_per_s": -1.4, "Vzz_1e21_V_per_m2": 3.2, "asymmetry": 0.96, "Vzz_axis": "at right angles to c", "contact_hyperfine_field_T": null}}}, "ground_state": {"method": "r²SCAN+U", "program": "dft", "energy_above_hull_meV_per_atom": 0, "magnetic_order": "antiferromagnetic", "kind_of_order_is_decided_in_this_method": false}, "notes_on_the_results": {"notes": ["At Sb the calculation gives a contact hyperfine field of size 15.2 T.", "By Löwdin's projections, Sb's valence shell holds 1.03 s and 1.73 p electrons, of which the p orbital along the axis of Vzz holds 0.57 electrons, and the two across it 0.58 each on average. These counts move charge from anions to cations, so they compare only between sites with like neighbours, and to about 0.03 electron. In our tests an imbalance of under 0.2 electron followed the gradient poorly. In a few test crystals an s electron was worth about −19 mm/s of shift, and a p electron +1.", "The remaining notes are on the crystal's structure and ground state.", "The magnetic order is undecided, since the lowest states are too close to rank with confidence.", "The electrons with a U may settle in several states, and this is the lowest that a search found in this cell.", "The crystal comes out as a metal with its U, which suits insulators: a U favours moments, and an order of charges or orbitals that would open a gap can be missed."]}, "run_times": {"this_property": ["r²SCAN single point (36 atoms, 24 k-points, spin-polarised): 57 s on 4 vCPUs (AMD EPYC).", "r²SCAN single point, 2 runs (36 atoms, 224 k-points, spin-polarised): 2.0 to 2.8 min each on 16 vCPUs (AMD EPYC).", "r²SCAN single point with electric field gradients, 2 runs (36 atoms, spin-polarised): 1.7 min (160 k-points) and 2.3 min (270 k-points) on 16 vCPUs (AMD EPYC).", "Together these used 2.4 vCPU-hours."]}}